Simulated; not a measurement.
{"step": "Al(EtCp)(CH3)* → Al(CH3)* + (EtCp)*", "abbreviations": {"EtCp": "ethylcyclopentadienyl, C7H9"}, "face": "RuAl(100)", "about": "Part of a network of reactions for the thermal atomic layer deposition of RuAl on itself. The slab was cut from the crystal at rev-vdW-DF2's lattice (a = 2.993 Å), and is 8.8 Å thick, with its lowest 57% of atoms held and Al outermost. In rev-vdW-DF2 it had the lowest surface energy of 8 endings of 5 low-index faces that aren't polar, each in its smallest cell, at chemical potentials midway between those of the film's equilibria with its two neighbouring solids. In rev-vdW-DF2's tests of this slab with Cl, CO and an adatom, a finer k-mesh than the energies' moved an energy of adsorption by up to 0.02 eV (0.9%), a wider cell (where the site was the same) by 0.02 eV (0.9%), and more held layers by 0.02 eV (1.2%), where the percentages are of those energies' mean size.", "method": "Plane-wave PAW DFT in our DFT code. rev-vdW-DF2 made the structures and vibrations, from starts that learned potentials proposed, and r²SCAN+rVV10, optB88-vdW and RPBE are single points on those structures. optB88-vdW is close kin to rev-vdW-DF2, so their agreement shows little, and RPBE has no dispersion, so it binds large fragments too weakly. A star marks what is adsorbed. Each fragment is alone in its cell on a clean face, where a film that grows is crowded and rough. Energies are electronic, with no zero-point energy unless they say so. The slab is Al48Ru36, with its lowest 48 atoms held, in a cell of 1.07 nm² by 27.5 Å, with a dipole correction. Its k-mesh is 2×2 shifted for structures and 3×3 for energies, which are extrapolated from a Gaussian smearing of 0.2 eV. Each energy had a search for lower electronic states. rev-vdW-DF2's also tested for a magnet, and the other methods have spin only where it found one. Wavenumbers are with the slab held still, so by the reduced mass the stretch of a bond to one of its atoms is too low, by up to about half where that atom is much the lighter. Reactants and products are each at their lowest found, and apart, from runs that aren't among those timed here. Atoms count as bonded within 1.22 times the sum of their covalent radii plus 0.1 Å, and hollows of different stacking aren't told apart.", "search": "The learned potential PET-MAD began 32 scans, and refined the lowest, which it also tried at 24 other places. Another learned potential climbed from 32 copies of the lowest tops. DFT tried 4 of the lowest paths, and a lower one may exist. Moves between sites and conformers are taken to be faster than the step. One calculator jumped between all these structures, which is the likely cause of any warning on its trajectory's energy.", "known_errors": ["Against 15 barriers of small molecules on Ru, Rh, Ir and NiAl, derived from measurements (three are those of functionals that match molecular beams, one of them RPBE), the mean absolute error was 0.41 eV (46% of the mean size) in rev-vdW-DF2, 0.50 (55%) in r²SCAN+rVV10, 0.35 (39%) in optB88-vdW and 0.16 (18%) in RPBE. On average rev-vdW-DF2 put the 7 from the gas 0.56 eV (77%) too low, the 5 splittings on the surface 0.29 eV (31%) too low and the 3 recombinations 0.28 eV (22%) too high. In rev-vdW-DF2, 29 differences between them of over 0.2 eV (0.87 on average) were 58% off, and 86% had the right sign. So rev-vdW-DF2 missed our pass mark (0.2 eV and 25%, with differences under 50% off and 85% right in sign). RPBE met it. Trends between faces are barely tested. No measured case had a halogen, a precursor or a large ligand, or was on Mo or a silicide.", "In all 26 whole reactions that were checked against tabulated enthalpies (of metal halides, carbonyls and RuO₄), all four methods put the way from the gaseous precursor to the film too far uphill, by a mean 1.6 to 1.9 eV a molecule (47% to 57% of the mean size). Their spread doesn't show this error, and how it's shared among the steps is unknown.", "A random 162 steps were searched again on PET-MAD alone, about three times as hard and from another seed. In rev-vdW-DF2 its top was over 0.1 eV lower (about 14% of a typical barrier) in 24, and that much higher in 11. Only 10 of the lower ones were converged saddles that lead to the products, and those were at most 0.5 eV lower.", "As a test of the program alone, VASP made r²SCAN+rVV10 single points on the same structures for 1099 steps of smaller fragments without spin. Its barriers differed from our DFT code's by a mean 0.004 eV (0.6% of their mean size), and by at most 0.03."], "outcome": "On the lowest proposed path DFT couldn't converge this step's saddle, so the barrier is only an estimate, which may be too high or too low. The top is no stationary point: DFT relaxed it with its reacting coordinates held where PET-MAD's path was highest, and with springs on any other bond within the adsorbate that was about to part. ", "reaction_energy_eV": {"rev-vdW-DF2": 0.37, "r²SCAN+rVV10": 0.6, "optB88-vdW": 0.37, "RPBE": 0.08, "range": "0.52 eV, 146% of their mean size (0.23 eV without RPBE)", "signs": "agree"}, "in_rev-vdW-DF2": {"apart": {"Al(EtCp)(CH3)*": "Al to 4 Al and 1 Ru; C to 1 Al (×3)", "Al(CH3)*": "Al to 4 Al and 1 Ru; C to 1 Al", "(EtCp)*": "C to 1 Al"}, "at_the_top": {"bonds_to_the_slab_Å": {"Al1–Al(s)": [2.5, 3.0], "C14–Al(s)": [2.12], "C16–Al(s)": [2.05], "C18–Al(s)": [2.07]}, "own_bonds_Å": {"Al1–C2": 1.99, "C6–C10": 1.53, "C10–C13": 1.5, "C13–C14": 1.49, "C14–C16": 1.57, "C16–C18": 1.57, "C13–C20": 1.38, "C18–C20": 1.48}, "bader_charge_e": -2.29, "bader_charges_e": {"Al1": 0.55, "C2": -0.72, "C6": 0.02, "C10": 0.04, "C13": -0.11, "C14": -0.58, "C16": -0.6, "C18": -0.54, "C20": -0.2}, "work_function_eV": {"clean": 3.36, "with_it": 3.57}, "largest_move_of_a_slab_atom_Å": 0.23, "wavenumbers_cm-1": "54i 65 76 81 93 111 129 136 151 178 195 203 229 290 318 397 440 498 527 583 587 600 624 703 739 773 808 834 854 883 928 972 982 994 1042 1054 1122 1150 1156 1198 1208 1237 1249 1332 1357 1386 1394 1398 1439 1449 1514 2734 2854 2898 2905 2919 2920 2926 2985 2999 3003 3007 3059", "structure_Å": "Al1 0.00 0.00 2.26; C2 -0.80 -1.09 3.73; H3 0.01 -1.62 4.25; H4 -1.53 -1.83 3.38; H5 -1.30 -0.44 4.46; C6 -3.14 5.47 3.51; H7 -2.54 6.29 3.92; H8 -3.88 5.18 4.28; H9 -3.70 5.86 2.64; C10 -2.25 4.29 3.12; H11 -1.47 4.63 2.40; H12 -1.68 3.94 4.00; C13 -2.94 3.09 2.55; C14 -2.19 1.87 2.16; H15 -1.41 1.69 2.94; C16 -3.26 0.73 2.06; H17 -3.19 0.05 2.92; C18 -4.64 1.48 2.10; H19 -5.37 1.03 2.80; C20 -4.30 2.87 2.46; H21 -5.05 3.61 2.75; Al(s) -0.54 -1.90 0.00; Al(s) 1.18 0.62 0.15; Al(s) -1.43 2.21 0.21; Al(s) -3.05 -0.18 0.23; Al(s) -5.46 1.42 0.19"}}, "run_times": ["a search for a fragment's poses with the learned potential PET-MAD (105 atoms): 1,073 s on 16 vCPUs (AMD EPYC).", "a search for a step's saddles with the learned potential PET-MAD (105 atoms): 2,236 s on 16 vCPUs (AMD EPYC).", "rev-vdW-DF2 search for a saddle and its ends in our DFT code, with the learned potential PET-MAD choosing the steps, 2 runs (105 atoms): 390 to 2,628 s each on 16 vCPUs (AMD EPYC).", "rev-vdW-DF2 relaxation of a slab in our DFT code (84 atoms): 28 s on 16 vCPUs (AMD EPYC).", "rev-vdW-DF2 single point on a slab in our DFT code, with a search for lower electronic states, 3 runs (84 to 105 atoms): 16 to 356 s each on 16 vCPUs (AMD EPYC).", "r²SCAN+rVV10 single point on a slab in our DFT code, with a search for lower electronic states, 2 runs (84 to 105 atoms): 105 to 121 s each on 16 vCPUs (AMD EPYC).", "optB88-vdW single point on a slab in our DFT code, with a search for lower electronic states, 2 runs (84 to 105 atoms): 30 to 58 s each on 16 vCPUs (AMD EPYC).", "RPBE single point on a slab in our DFT code, with a search for lower electronic states, 2 runs (84 to 105 atoms): 25 to 35 s each on 16 vCPUs (AMD EPYC).", "searches for saddles and their ends with a learned potential, and not DFT (105 atoms): 32 s on one shared H100.", "rev-vdW-DF2 force constants of an adsorbate by finite differences in our DFT code, 4 runs (105 atoms): 390 to 701 s each on 16 vCPUs (AMD EPYC)."]}